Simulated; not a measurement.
{"subject": "ZnO with I on 1.39% of the O sites (5.9×10²⁰ cm⁻³)", "series": ["Dopants on 1.39% of the O sites of ZnO (5.9×10²⁰ cm⁻³)", "I on O in ZnO"], "host": {"name": "ZnO", "space_group": "P6_3mc", "conventional_vectors_ang": {"a": [3.235, 0.0, 0.0], "b": [-1.618, 2.802, 0.0], "c": [0.0, 0.0, 5.212]}, "about": "Its lattice was relaxed beforehand in our DFT code, with r²SCAN.", "conduction_edge_at": "Γ", "valence_edge_at": "Γ"}, "cell": {"about": "One neutral dopant in a periodic cell with the undoped lattice, so the dopants form an ordered array, all of them substitutional, with no pairs, clusters or compensating defects. It doesn't show whether so much can be dissolved, or how much of it would be active in a real sample. In particular, one neutral dopant can't form a negative DX centre by taking another's electron.", "formula": "Zn72O71I", "nearest_dopants_apart_ang": 11.2, "vectors_ang": [[-9.706, -5.604, 0.0], [-9.706, 5.604, 0.0], [0.0, 0.0, -15.635]]}, "structure": {"method": "r²SCAN in VASP 6.6.1 (our patched build), on a k-mesh of 3×3×3, through Γ, with our own optimiser. PBEsol first relaxed 6 starts with no symmetry in a cell of 72 atoms: the dopant on its site, with its neighbours moved out or in, with a bond broken in either of two ways, and shaken. r²SCAN then relaxed the lowest few there, each with the symmetry that it nearly had, and the best once more with no symmetry and a bond stretched. The lowest, and up to three others that might be lower at this concentration, were then relaxed in this cell. A form with less symmetry is taken only if it's lower by about 0.03 eV. In r²SCAN, a dopant whose valence differs from the replaced atom's began with a moment, and unless one is given lost it, or was lower without it. A hybrid's own relaxation, which wasn't run, might trap a carrier that this leaves free.", "site": "O site, beside 4 Zn", "point_group": "3m", "keeps_the_site's_symmetry": true, "dopant's_move_ang": 0.12, "bonds_ang": ["Zn 2.573", "Zn 2.573", "Zn 2.573", "Zn 2.636"], "the_replaced_atom's_bonds_ang": ["Zn 1.971", "Zn 1.971", "Zn 1.971", "Zn 1.978"], "atoms_near_the_dopant_ang": ["I 0.000 0.000 0.000", "Zn -2.066 -1.193 0.964", "Zn 0.000 2.386 0.964", "Zn 2.066 -1.193 0.964", "Zn 0.000 0.000 -2.636", "O -1.688 -0.974 -2.630", "O 0.000 1.949 -2.630", "O 1.688 -0.974 -2.630", "O -3.338 -0.014 0.113", "O 1.681 -2.884 0.113", "O -1.681 -2.884 0.113", "O 1.657 2.898 0.113", "O -1.657 2.898 0.113", "O 3.338 -0.014 0.113", "Zn 0.000 0.000 3.351", "O 1.664 -0.961 2.837", "O -1.664 -0.961 2.837", "O 0.000 1.922 2.837", "Zn -3.236 -0.021 -1.876", "Zn 1.636 -2.792 -1.876", "Zn -1.636 -2.792 -1.876", "Zn 1.600 2.812 -1.876", "Zn -1.600 2.812 -1.876", "Zn 3.236 -0.021 -1.876", "Zn 0.000 -3.704 0.749", "Zn 3.208 1.852 0.749", "Zn -3.208 1.852 0.749"]}, "lattice_strain": {"method": "r²SCAN in VASP 6.6.1 (our patched build): the doped cell's stress, less the undoped cell's and corrected for the plane waves' cutoff and the forces left on its atoms, over the host's stiffness. This is the strain that would free the cell, to first order, averaged over the dopant's orientations. It includes the free carriers' own effect. The bands below are at the undoped lattice, and the gap's further change is the undoped host's under this strain, in r²SCAN.", "known_error": "Against measured lattices, for 17 dopants in Si, Ge, diamond, GaAs, GaSb and two oxides, the median error in the strain over the dopants' density was 0.25 Å³, or 9%, with every sign right, which passed our check. In those oxides, Nb's in SrTiO₃ was 1% too large, and Sn's in In₂O₃ 37% too small. It has no layered host.", "mean_linear_strain_percent": 0.464, "by_axis_percent": {"across c": 0.436, "along c": 0.52}, "linear_strain_over_the_dopants'_density_ang3": 7.89, "gap's_further_change_eV": -0.022}, "bands": {"method": "Each method is a self-consistent run in VASP 6.6.1 (our patched build) on the structure above, with a Gaussian smearing of 0.08 eV and no spin–orbit coupling. Our own script unfolds its orbitals by projecting them on the host's Bloch states. A doped cell's band edge is where most of the weight of the host's edge state has gone, so the dopant's own states may lie in the gap beyond it. Where the dopant splits degenerate states, an edge or valley is the mean of those that fold onto one k-point of the cell. Changes are from the same cell with no dopant, and an edge's own shift is against the mean potential at the cores of the host's atoms beyond the dopant's neighbours. A share on an atom is that of the weight within all the atoms' spheres. Carriers count as free where over half of their orbital (or 35%, if that gives a whole number of them) lies on the host's few states nearest the edge, or nearly all on its nearest dozen, and the edge itself holds some. Two filled orbitals that share one such state evenly count as one. The plane waves reach 430 eV, with the PAW files I_GW, O_GW and Zn_GW. The undoped host's Fermi surface for that many carriers comes from fine k-meshes of its primitive cell, in the same method, at 0 K, and gives the rigid bands' values. The unfolded band's shift and slope at one pair of k-points then give the values with the dopant, and those with the same carriers in a uniform background in its place. Those points lie away from the array's Bragg planes, on HSE06's surface for the nearest of 0.5, 1, 2 or 3 carriers in the cell. An ordered array also slows an orbital just by mixing in the host's states that it folds nearby, as a random alloy wouldn't. So the slope is divided by that which the same mixture of up to 14 of the nearest would have in the rigid bands. The Fermi level and the edges keep the array's repulsion between those states, except among nearly level ones, whose mean is taken. The optical mass is ne²/ε₀ωp², with ωp unscreened, so a measured plasma edge lies lower by about √ε∞. It has no enhancement by phonons. None of these functionals has the carriers' dynamical screening, which narrows a real doped crystal's gap, and only the hybrid has part of their exchange. The absorption edge is the lowest vertical transition that the carriers don't block, whether or not it's allowed, with no excitons or band tails. The band that holds no carriers is taken to shift as its edge does. The array folds host states near the conduction edge onto each other, and the dopant's self-consistent potential mixes them. The scattering potential is the root-mean-square matrix element between those that first become nearly level, about 0.54 eV from the edge and 0.40 Å⁻¹ apart, times the cell's volume. Where a second band is nearly level at the same wavevector, the mean includes the element with it too, which may be zero by symmetry. In the Born approximation the rate of scattering between them goes as its square. It isn't a mobility, and says nothing of scattering between other states. It's left out where the dopant mixes them strongly with further levels.", "known_error": "The masses missed our check against measured plasma energies: for 10 pairs of host and dopant, HSE06's median error was 32%, and the meta-GGAs' 19 to 34%. In HSE06, Mo in In₂O₃ got no mass, and counts as a miss. P in Ge was within 1%, Sn in In₂O₃ about 10% too light, C in GaAs 45% too heavy, and Nb in SrTiO₃ 65% too light. Two labs' masses for Al in ZnO themselves differ by a factor of 1.8. The rise of the absorption edge, or of the Fermi level over the valence edge, missed our check: for 10 donors in oxides and GaN, HSE06's was always above the measured one, by a median of 0.24 eV, or 82%, and the meta-GGAs' by 0.23 to 0.29 eV. It had the right order in 39 of the 41 pairs of one lab's samples that differ by over 0.05 eV. The gap's narrowing by carriers missed our check: for Si in β-Ga₂O₃ and Zn in GaAs, HSE06 gave only about 12% of that inferred from measurements, and the meta-GGAs about 5%. In our tests on F in ZnO and Al in Si, a cutoff of 620 eV with finer grids moved the meta-GGAs' change of gap, Fermi level and mass by at most 1%. For Al in 54 atoms of Si, a finer k-mesh moved HSE06's by 3%, 1% and under 1%. The array's shape matters. For 147 dopants in two shapes of cell, scaled to one concentration, r²SCAN's change of gap differed by a median of 0.012 eV (28% of it), and for one in ten by over 0.04 eV, or more than its own size. Between two shapes of cell, for 120 donors and acceptors in r²SCAN, the dopant's effect on the Fermi level differed by a median of 0.006 eV (2% of its depth), and for one in ten by over 0.04 eV (9%). Its effect on the mass differed by under 4% of the mass for nine in ten.", "r²SCAN, a meta-GGA": {"k_mesh": "3×3×3, through Γ", "spin": "It was run without spin.", "outcome": "Each dopant gives 1 free electron to the host's conduction band, or 5.9×10²⁰ cm⁻³.", "undoped_gap_eV": 1.232, "gap_change_eV": 0.011, "conduction_edge": {"shift_eV": 0.018, "weight_kept_percent": 97, "on_the_dopant_percent": 0.7}, "valence_edge": {"shift_eV": 0.007, "weight_kept_percent": 95, "on_the_dopant_percent": 0.4}, "free_electrons": {"with_the_dopant": {"fermi_level_above_the_conduction_edge_eV": 0.868, "fermi_level_above_the_valence_edge_eV": 2.111, "absorption_edge's_rise_eV": 0.965, "optical_mass_in_electron_masses": 0.394, "unscreened_plasma_energy_eV": 1.43}, "undoped_in_a_uniform_background": {"gap_change_eV": -0.012, "fermi_level_above_the_conduction_edge_eV": 0.872, "absorption_edge's_rise_eV": 0.946, "optical_mass_in_electron_masses": 0.395, "unscreened_plasma_energy_eV": 1.43}, "undoped_with_rigid_bands": {"fermi_level_above_the_conduction_edge_eV": 0.869, "absorption_edge's_rise_eV": 0.955, "optical_mass_in_electron_masses": 0.395, "optical_mass_by_axis": {"across c": 0.401, "along c": 0.384}, "unscreened_plasma_energy_eV": 1.43, "states_at_the_fermi_level_per_eV_cm3": 1.4e+21}, "rigid_bands'_change_with_spin_orbit_coupling": {"fermi_level's_depth_eV": 0.0, "optical_mass_percent": 0}}, "band_at_the_fermi_surface": {"slope_over_the_undoped_band's": 1.0, "with_only_the_seven_nearest_put_down_to_the_array": 1.0, "with_the_array's_own_slowing": 1.0, "weight_kept_percent": 97, "on_the_dopant_percent": 0.9, "mostly_in_its_shell": "p", "on_the_replaced_atom_when_undoped_percent": 0.8}, "scattering_potential_for_electrons_eV_ang3": 75.0}, "TASK, a meta-GGA made for band gaps": {"k_mesh": "3×3×3, through Γ", "spin": "It was run without spin.", "outcome": "Each dopant gives 1 free electron to the host's conduction band, or 5.9×10²⁰ cm⁻³.", "undoped_gap_eV": 2.066, "gap_change_eV": -0.021, "conduction_edge": {"shift_eV": -0.014, "weight_kept_percent": 97, "on_the_dopant_percent": 0.7}, "valence_edge": {"shift_eV": 0.008, "weight_kept_percent": 95, "on_the_dopant_percent": 0.4}, "free_electrons": {"with_the_dopant": {"fermi_level_above_the_conduction_edge_eV": 0.791, "fermi_level_above_the_valence_edge_eV": 2.836, "absorption_edge's_rise_eV": 0.858, "optical_mass_in_electron_masses": 0.396, "unscreened_plasma_energy_eV": 1.43}, "undoped_in_a_uniform_background": {"gap_change_eV": -0.029, "fermi_level_above_the_conduction_edge_eV": 0.793, "absorption_edge's_rise_eV": 0.852, "optical_mass_in_electron_masses": 0.397, "unscreened_plasma_energy_eV": 1.43}, "undoped_with_rigid_bands": {"fermi_level_above_the_conduction_edge_eV": 0.789, "absorption_edge's_rise_eV": 0.877, "optical_mass_in_electron_masses": 0.398, "optical_mass_by_axis": {"across c": 0.404, "along c": 0.386}, "unscreened_plasma_energy_eV": 1.43, "states_at_the_fermi_level_per_eV_cm3": 1.4e+21}}, "band_at_the_fermi_surface": {"slope_over_the_undoped_band's": 1.0, "with_only_the_seven_nearest_put_down_to_the_array": 1.0, "with_the_array's_own_slowing": 1.0, "weight_kept_percent": 97, "on_the_dopant_percent": 0.8, "mostly_in_its_shell": "p", "on_the_replaced_atom_when_undoped_percent": 0.7}, "scattering_potential_for_electrons_eV_ang3": 98.0}, "LAK, a meta-GGA made for gaps and bonding": {"k_mesh": "3×3×3, through Γ", "spin": "It was run without spin.", "outcome": "Each dopant gives 1 free electron to the host's conduction band, or 5.9×10²⁰ cm⁻³.", "undoped_gap_eV": 1.463, "gap_change_eV": 0.022, "conduction_edge": {"shift_eV": 0.027, "weight_kept_percent": 97, "on_the_dopant_percent": 0.7}, "valence_edge": {"shift_eV": 0.005, "weight_kept_percent": 95, "on_the_dopant_percent": 0.4}, "free_electrons": {"with_the_dopant": {"fermi_level_above_the_conduction_edge_eV": 0.832, "fermi_level_above_the_valence_edge_eV": 2.316, "absorption_edge's_rise_eV": 0.939, "optical_mass_in_electron_masses": 0.397, "unscreened_plasma_energy_eV": 1.43}, "undoped_in_a_uniform_background": {"gap_change_eV": -0.004, "fermi_level_above_the_conduction_edge_eV": 0.836, "absorption_edge's_rise_eV": 0.918, "optical_mass_in_electron_masses": 0.398, "unscreened_plasma_energy_eV": 1.43}, "undoped_with_rigid_bands": {"fermi_level_above_the_conduction_edge_eV": 0.835, "absorption_edge's_rise_eV": 0.921, "optical_mass_in_electron_masses": 0.398, "optical_mass_by_axis": {"across c": 0.403, "along c": 0.388}, "unscreened_plasma_energy_eV": 1.43, "states_at_the_fermi_level_per_eV_cm3": 1.4e+21}}, "band_at_the_fermi_surface": {"slope_over_the_undoped_band's": 1.0, "with_only_the_seven_nearest_put_down_to_the_array": 1.0, "with_the_array's_own_slowing": 0.99, "weight_kept_percent": 97, "on_the_dopant_percent": 0.8, "mostly_in_its_shell": "p", "on_the_replaced_atom_when_undoped_percent": 0.7}, "scattering_potential_for_electrons_eV_ang3": 80.0}, "no_result": {"HSE06": "It wasn't run in this cell."}, "agreement": "The methods agree on the number of free carriers. At the undoped lattice the gap widens in r²SCAN and LAK, and narrows in TASK. Against the rigid bands', the optical mass changes by no more than 8% in r²SCAN, TASK and LAK."}, "run_times": ["PBEsol relaxation of a doped cell in VASP, 6 runs (72 atoms): 659 to 1,255 s each on 8 vCPUs (AMD EPYC, Intel Xeon).", "r²SCAN relaxation of a doped cell in VASP, 3 runs (72 to 144 atoms): 1,349 to 9,100 s each on 32 vCPUs (AMD EPYC, Intel Xeon).", "r²SCAN bands of the doped cell in VASP (144 atoms): 2,598 s on 32 vCPUs (AMD EPYC).", "r²SCAN bands of the undoped cell in VASP (144 atoms): 1,694 s on 32 vCPUs (AMD EPYC).", "r²SCAN bands of the undoped cell with carriers in a uniform background in VASP (144 atoms): 1,873 s on 32 vCPUs (Intel Xeon).", "TASK bands of the doped cell in VASP (144 atoms): 2,232 s on 32 vCPUs (AMD EPYC).", "TASK bands of the undoped cell in VASP (144 atoms): 2,910 s on 32 vCPUs (Intel Xeon).", "TASK bands of the undoped cell with carriers in a uniform background in VASP (144 atoms): 2,340 s on 32 vCPUs (AMD EPYC).", "LAK bands of the doped cell in VASP (144 atoms): 3,519 s on 32 vCPUs (AMD EPYC).", "LAK bands of the undoped cell in VASP (144 atoms): 3,335 s on 32 vCPUs (AMD EPYC).", "LAK bands of the undoped cell with carriers in a uniform background in VASP (144 atoms): 2,055 s on 32 vCPUs (AMD EPYC).", "r²SCAN stress of the doped cell in VASP (144 atoms): 3,185 s on 32 vCPUs (Intel Xeon).", "r²SCAN stress of the undoped cell in VASP (144 atoms): 1,878 s on 32 vCPUs (Intel Xeon)."]}